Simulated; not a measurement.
{"formula": "KNiSnS3", "space_group": "P2_1/m", "property": "magnetic ground state among collinear orders", "method": {"name": "r²SCAN", "program": "dft", "known_error": "On metals of V to Ni other than oxides and halides in our tests, it told rightly whether a magnet has a net moment or is an antiferromagnet in 82 of 96, made strong magnets' net moments 14% too large on average, and gave moments to 13 of 22 that have no magnetic order. Its competing phases and elements may have used any of our builds. Put on one zero, their energies agreed within 0.13 meV per atom in nine of ten, but about one magnetic run in fifty ended in another state."}, "notes": ["The moments are spins alone, and a site's is that within a sphere whose radius is about 0.4 of its atom's shortest bond.", "A label such as S1 counts that element's sites, in the structure's order.", "The values with spin–orbit coupling rest on a further run, with no atom moved and the spins started along c. All the others leave it out.", "Plain r²SCAN's moments in the antiferromagnetic metals that we tested were about right where the measured ones are large, but 1 to 2 μB too high where those are about 2 μB or less. Plain r²SCAN also gives moments, small or large, to many metals that have no magnetic order."], "caution": "Some of these results are doubtful; see the notes after them.", "values": {"magnetic_order": "antiferromagnetic", "kind_of_order_is_decided_in_this_method": true, "net_moment_μB_per_formula_unit": 0.0, "site_moments_μB": {"Ni": [0.8, -0.8, 0.75, -0.75], "Sn": [0.04, -0.04, 0.02, -0.02], "S1": [0.04, -0.04], "S3": [0.11, -0.11, 0.02, -0.02]}, "with_spin_orbit": {"sizes_of_spin_moments_μB": {"Ni": 0.77}}, "without_it_on_the_same_k_points": {"sizes_of_spin_moments_μB": {"Ni": 0.78}}, "list_of_orders": [{"order": "spins opposed in none of the Ni–Ni pairs at 2.49 Å, none at 8.04 Å and all at 8.30 Å", "energy_meV_per_magnetic_atom": -0.4}, {"order": "parallel spins", "energy_meV_per_magnetic_atom": 0}, {"order": "spins opposed in none of the Ni–Ni pairs at 2.49 Å, all at 8.04 Å and none at 8.30 Å", "energy_meV_per_magnetic_atom": 0.2}, {"order": "the ground state's order (spins opposed in 1/4 of the Ni–Ni pairs at 2.49 Å, 3/4 at 8.04 Å and 1/4 at 8.30 Å)", "energy_meV_per_magnetic_atom": 0.3}, {"order": "spins opposed in all of the Ni–Ni pairs at 2.49 Å, none at 8.04 Å and none at 8.30 Å", "energy_meV_per_magnetic_atom": 37}]}, "structure": {"cell": {"a": 8.741, "b": 3.864, "c": 8.786, "beta": 107.45}, "sites": [["K", "2e", 0.1933, 0.25, 0.2423], ["Ni", "2e", 0.0701, 0.25, 0.5766], ["Sn", "2e", 0.6682, 0.25, 0.1465], ["S", "2e", 0.1292, 0.25, 0.8512], ["S", "2e", 0.5432, 0.25, 0.8427], ["S", "2e", 0.8041, 0.25, 0.4506]], "relaxed_in": "r²SCAN", "starting_structure": "a calculated one from the Alexandria database"}, "ground_state": {"method": "r²SCAN", "program": "dft", "energy_above_hull_meV_per_atom": 54}, "notes_on_the_results": {"notes": ["By their coarse meshes of k-points, the list's energies can be several meV off.", "Spins are opposed in 1/4 of the Ni–Ni pairs at 2.46 Å. The spins form (112) layers 2.5 Å apart, two up and two down.", "This is the lowest state found from 11 collinear starts. The list's distances and energies, per Ni, are from rougher runs with fewer k-points, on the structure to which parallel spins first relaxed. With the two compared states relaxed and with the full k-points, this state lies 8.2 meV per Ni below parallel spins. The order that is lowest in the list ends 14.3 meV per Ni above this one. It seems to lack the change of structure that this one has. So that difference may be no coupling of the spins, and the pattern of the opposed spins is in doubt. The list leaves out further states, from +1.0 up.", "Parallel spins gain 6.2 meV per Ni by a distortion that changes the crystal's symmetry, to which an opposed order led, and the comparison allows for that.", "In its magnetic order, a distortion shifts atoms by up to 0.06 Å, which is averaged out in the structure that is given. Before that averaging, half of Ni has 4 S (2 at 2.27, 1 at 2.29 and 1 at 2.30 Å) and half has 4 S (1 at 2.24, 2 at 2.26 and 1 at 2.32 Å).", "The ground state's bands, in r²SCAN, touch or overlap only slightly, and that functional can close a real gap."]}}